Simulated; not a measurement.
{"formula": "Pd8Bi", "space_group": "I4/mmm", "property": "electric field gradients and quadrupole couplings", "method": {"name": "r²SCAN", "program": "our DFT code", "known_error": "In our tests on 74 crystals, 83 quadrupole couplings of various elements lay typically 10% from the measured ones, and within 25% four times in five, though small ones can be far off."}, "notes": ["The gradients are for atoms at rest. Vzz is the tensor's principal value of largest size. A coupling is the size of eQVzz/h, for the isotope's tabulated quadrupole moment Q (Stone, IAEA, INDC(NDS)-0833, 2021, and for Bi arXiv:2503.19488). A site's number counts its element's sites in the structure's order. The gradients are calculated with harder PAW data than usual, which can change the gradients at elements other than Bi by about a tenth.", "Spin–orbit coupling is left out, which can move the gradients at and beside Bi. In our tests it moved some heavy elements' by next to nothing, and Bi's in Bi₂Se₃ by over half."], "caution": "Some of these results are doubtful; see the notes after them.", "values": {"sites": {"Pd1": {"Vzz_1e21_V_per_m2": -3.08, "asymmetry": 0.02, "isotope": "105Pd", "quadrupole_coupling_size_MHz": 49.1, "highest_NQR_line_MHz": 14.7}, "Pd2": {"Vzz_1e21_V_per_m2": 3.35, "asymmetry": 0.04, "isotope": "105Pd", "quadrupole_coupling_size_MHz": 53.4, "highest_NQR_line_MHz": 16.0}, "Bi": {"Vzz_1e21_V_per_m2": 4.92, "asymmetry": 0.0, "Vzz_axis": "along c", "isotope": "209Bi", "quadrupole_coupling_size_MHz": 50.2, "highest_NQR_line_MHz": 8.36}}}, "structure": {"cell": {"a": 8.394, "c": 4.048}, "sites": [["Pd", "8h", 0.33, 0.33, 0], ["Pd", "8i", 0.3369, 0, 0], ["Bi", "2a", 0, 0, 0]], "relaxed_in": "r²SCAN", "starting_structure": "a calculated one from the Alexandria database"}, "ground_state": {"method": "r²SCAN", "program": "our DFT code", "energy_above_hull_meV_per_atom": 4, "magnetic_order": "none"}, "notes_on_the_results": {"notes": ["By Löwdin's projections, Bi's p orbital along the axis of Vzz holds 0.98 electrons, and the two across it 1.00 each on average. These counts move charge from anions to cations, so they compare only between sites with like neighbours, and to about 0.03 electron. In our tests an imbalance of under 0.2 electron followed the gradient poorly.", "The gradient at Pd1 and Pd2 is what is left of large parts that cancel. In our repeats of gradients over 0.3 × 10²¹ V/m² that passed our other checks, our DFT code's and VASP's sizes differed by over a quarter at 3 of 36 sites of Pd and 12 of 55 of Pt.", "At Pd1 and Pd2, a coarser mesh of k-points may change the gradient by up to a quarter, or by 0.04 × 10²¹ V/m² where it is small."]}, "run_times": {"this_property": ["Our DFT code, r²SCAN single point with electric field gradients (9 atoms, 2,880 k-points, 800 eV cutoff): 39 s on 16 vCPUs (AMD EPYC).", "Our DFT code, r²SCAN single point with electric field gradients (9 atoms, 1,296 k-points, 800 eV cutoff): 69 s on 4 vCPUs (AMD EPYC).", "Our DFT code, r²SCAN single point (9 atoms, 648 k-points): 32 s on 4 vCPUs (AMD EPYC).", "Together these used 17 vCPU-minutes."]}}